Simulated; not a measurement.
{"formula": "Rb8CmO6", "space_group": "P-1", "property": "Bader charges", "method": {"name": "r²SCAN+rVV10, with Bader's analysis of the density", "program": "our DFT code", "known_error": "In our tests on over 100 crystals, our DFT code's and VASP's mean charges of an element differed by 0.01 e in the median, and by about 0.3 e at most, in perchlorates, where our DFT code's match a calculation with all the electrons."}, "notes": ["Sites are numbered by element in the order of the structure's list, and are given only where an element's atoms differ by 0.05 e or more.", "A Bader charge is not an oxidation state: in a salt it's usually smaller, and in an alloy it also counts how the atoms share the space.", "Our own script averages the atoms' charges, and gives any maximum of the density on a bond between two like atoms of a non-metal or metalloid to those atoms.", "The values leave out spin–orbit coupling.", "The remaining notes are on the crystal's structure and ground state.", "Nearly all the compounds of Cm from which the hull is built are copies of like elements' compounds, so a missing competing phase is likelier than usual.", "A partly filled 5f shell has several states in r²SCAN, and a calculation can end in one that is up to 0.1 eV per atom above the lowest, with another gap and another ranking of the magnetic orders. An order of the 5f electrons can distort a crystal far more here than it really does: in our tests it strained a cubic one by 3.5%.", "The ground state's moments on curium are the spins alone, without the orbital moments that spin–orbit coupling brings. The real moments on curium, and their order, may be quite different, or they may vanish.", "r²SCAN puts the filled 5f levels of curium too high and the empty ones too low, so the real gap may be much wider than r²SCAN's, as it was by 1.5 to 2 eV in our tests of three dioxides.", "With spin–orbit coupling a gap in r²SCAN+rVV10 is usually too narrow, so it needn't be nearer the real one than the gap without.", "r²SCAN+rVV10 can choose the wrong magnetic order, or give one to a crystal that really has none."], "caution": "The crystal's structure or ground state is in some doubt; see the notes after the results.", "values": {"mean_charges_e": {"Rb": 0.76, "Cm": 2.2, "O": -1.38}, "charges_of_unlike_sites_e": {"O1": -1.44, "O2": -1.27, "O3": -1.44}, "mean_basin_volumes_Å3": {"Rb": 25.3, "Cm": 17.0, "O": 18.2}}, "structure": {"cell": {"a": 7.049, "b": 7.172, "c": 8.497, "alpha": 65.26, "beta": 66.01, "gamma": 60.7}, "sites": [["Rb", "2i", 0.0875, 0.7611, 0.6646], ["Rb", "2i", 0.2515, 0.5144, 0.3437], ["Rb", "2i", 0.3269, 0.3569, 0.9933], ["Rb", "2i", 0.4809, 0.0961, 0.6814], ["Cm", "1a", 0, 0, 0], ["O", "2i", 0.0662, 0.3398, 0.8063], ["O", "2i", 0.209, 0.9386, 0.1577], ["O", "2i", 0.3293, 0.7879, 0.8057]], "relaxed_in": "r²SCAN+rVV10", "starting_structure": "a guess, made by putting other elements into another crystal's structure, with its cell estimated from like compounds, by learned potentials and a fit to DFT's volumes"}, "ground_state": {"method": "r²SCAN+rVV10", "program": "our DFT code", "energy_above_hull_meV_per_atom": 66, "magnetic_order": "ferromagnetic", "kind_of_order_is_decided_in_this_method": false}, "notes_on_the_results": {"notes": ["The remaining notes are on the crystal's structure and ground state.", "The crystal's relaxation began in space group R-3 with 15 atoms in the primitive cell, and didn't keep that symmetry.", "The crystal's strongest bonds, judged by their lengths, formed layers before its relaxation, and now form a three-dimensional network.", "The magnetic order is undecided, since the lowest states are too close to rank with confidence. The spins lie 7.0 Å or more apart and hardly couple, so they would be paramagnetic at all but the lowest temperatures."]}, "run_times": {"this_property": ["Our DFT code, r²SCAN+rVV10 single point with Bader charges (15 atoms, 144 k-points, spin-polarised): 62 s on 16 vCPUs (Intel Xeon)."]}}